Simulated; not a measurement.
{"formula": "C18H20O", "space_group": "P-1", "property": "orbital make-up of the electronic states", "method": {"name": "r²SCAN+rVV10, with Löwdin's projections of the states", "program": "our DFT code", "known_error": "In our tests on 61 crystals, our DFT code and VASP agreed within 0.05 eV on a centre and 1 point on a share nine times in ten, but another choice of orbitals often changes a share by 10 to 60% of itself, and typically moves a centre by 0.1 eV, or by 0.3 for an early metal's d and 0.7 for a metal's p."}, "notes": ["Our DFT code projects the states on free atoms' orbitals, made orthogonal by Löwdin's method, and our own script averages over energy, so counts and shares are approximate.", "A shell's centre is the mean energy of the middle 80% of its filled states, over all its element's atoms, and its marks are the means around their 10% and 90% points. Its count includes its share of the bonds, so a formally empty shell has one too.", "What a shell has below the lowest energy that is counted, as in the 2s bands of N, O and F, is left out, so its count can be short.", "Energies are from the valence-band top, and states are counted down to −12 eV. A shell may have gaps between its marks, so its centre is a mean and needn't be a level. Weight in a distant band can pull a mark far out, and the centre too.", "The shares of the highest filled and the lowest empty state are means over any states that are degenerate with them. Those within 0.3 eV can differ, since a flatter band nearby can outweigh that state.", "The rest of the states lies in shells that aren't named, such as most elements' outer s, or in no orbital, as between the atoms.", "The remaining notes are on the crystal's structure and ground state.", "In a crystal of molecules, the gap in r²SCAN+rVV10 was typically 35 to 45% narrower than by G₀W₀ in our tests."], "caution": "The crystal's structure or ground state is in some doubt; see the notes after the results.", "values": {"filled_shells": {"C 2p": {"electrons_per_atom": 2.9, "centre_eV": -4.79, "lower_mark_eV": -8.9, "upper_mark_eV": -1.2}, "H 1s": {"electrons_per_atom": 0.7, "centre_eV": -5.46, "lower_mark_eV": -9.6, "upper_mark_eV": -3.1}, "O 2p": {"electrons_per_atom": 4.2, "centre_eV": -4.72, "lower_mark_eV": -8.2, "upper_mark_eV": -1.3}}, "shares_within_0.3_eV_of_the_valence_band_top_percent": {"C 2p": 74, "O 2p": 18, "H 1s": 6, "the rest": 2}, "shares_within_0.3_eV_of_the_conduction_band_bottom_percent": {"C 2p": 93, "H 1s": 1, "the rest": 6}, "shares_of_the_highest_filled_state_percent": {"C 2p": 73, "O 2p": 19, "H 1s": 7, "the rest": 1}, "shares_of_the_lowest_empty_state_percent": {"C 2p": 93, "H 1s": 1, "the rest": 5}}, "structure": {"cell": {"a": 6.698, "b": 9.964, "c": 11.115, "alpha": 67.95, "beta": 76.35, "gamma": 85.64}, "sites": [["C", "2i", -0.0111, 0.3499, 0.3657], ["C", "2i", 0.0594, 0.432, 0.8177], ["C", "2i", 0.1125, 0.5753, 0.7355], ["C", "2i", 0.0784, 0.8989, 0.1503], ["C", "2i", 0.0967, 0.637, 0.203], ["C", "2i", 0.1673, 0.3569, 0.9286], ["C", "2i", 0.1437, 0.4175, 0.3889], ["C", "2i", 0.1801, 0.8698, 0.5938], ["C", "2i", 0.1578, 0.7894, 0.1129], ["C", "2i", 0.1982, 0.5614, 0.3058], ["C", "2i", 0.2545, 0.3368, 0.4971], ["C", "2i", 0.3071, 0.8099, 0.9856], ["C", "2i", 0.388, 0.9464, 0.8962], ["C", "2i", 0.3702, 0.6316, 0.3272], ["C", "2i", 0.3766, 0.6894, 0.9523], ["C", "2i", 0.3978, 0.1609, 0.2502], ["C", "2i", 0.5326, 0.9607, 0.7797], ["C", "2i", 0.4771, 0.2965, 0.1635], ["H", "2i", -0.0275, 0.8771, 0.2458], ["H", "2i", 0.0701, 0.349, 0.0254], ["H", "2i", 0.1246, 0.8557, 0.6988], ["H", "2i", 0.1147, 1.0115, 0.0888], ["H", "2i", 0.1703, 0.9832, 0.5318], ["H", "2i", 0.2324, 0.6278, 0.753], ["H", "2i", 0.2021, 0.2246, 0.5473], ["H", "2i", 0.3073, 0.4152, 0.9144], ["H", "2i", 0.2091, 0.2466, 0.9356], ["H", "2i", 0.2308, 0.3867, 0.5717], ["H", "2i", 0.3399, 0.8351, 0.578], ["H", "2i", 0.3393, 0.0423, 0.9185], ["H", "2i", 0.3213, 0.6571, 0.4174], ["H", "2i", 0.2821, 0.1505, 0.3397], ["H", "2i", 0.3154, 0.583, 0.0191], ["H", "2i", 0.4204, 0.3378, 0.4569], ["H", "2i", 0.4225, 0.7317, 0.2437], ["H", "2i", 0.4229, 0.3915, 0.1863], ["H", "2i", 0.5015, 0.5598, 0.3406], ["H", "2i", 0.4057, 0.933, 0.2873], ["O", "2i", 0.0537, 0.7924, 0.5546]], "relaxed_in": "r²SCAN+rVV10", "starting_structure": "a measured one from the Crystallography Open Database"}, "ground_state": {"method": "r²SCAN+rVV10", "program": "our DFT code", "energy_above_hull_meV_per_atom": 147, "magnetic_order": "none"}, "notes_on_the_results": {"notes": ["The remaining notes are on the crystal's structure and ground state.", "Its volume ends 9% smaller and its cell's a ends 8% shorter than in the measured structure from which it began. The calculation leaves out thermal and zero-point expansion."]}, "run_times": {"this_property": ["Our DFT code, r²SCAN+rVV10 single point with density of states (78 atoms, 36 k-points, 324-point k-mesh for the density of states): 1.9 min on 16 vCPUs (AMD EPYC)."]}}